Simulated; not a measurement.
{"formula": "HgZnSe2", "space_group": "Pmn2_1", "property": "Pockels effect", "method": {"name": "r²SCAN perturbation theory for χ⁽²⁾, the Raman tensors and the Born charges, and r²SCAN+rVV10 finite displacements for the vibrations at Γ, in a clamped cell at 0 K and at low optical frequency", "program": "The DFT code, with our own scripts for combining those by Veithen, Gonze and Ghosez's formula", "known_error": "The error of these figures isn't known, since our tests against measurement counted no such run."}, "notes": ["The values leave out spin–orbit coupling."], "caution": "Some of these results are doubtful; see the notes after them.", "values": {"largest_r_pm_per_V": null, "largest_n3r_pm_per_V": null, "largest_n3r_over_the_permittivity_along_the_field_pm_per_V": null}, "structure": {"cell": {"a": 4.133, "b": 8.349, "c": 5.893}, "sites": [["Hg", "2a", 0, 0.1431, 0], ["Zn", "2a", 0, 0.6184, 0.0017], ["Se", "2a", 0, 0.3952, 0.7301], ["Se", "2a", 0, 0.864, 0.7813]], "relaxed_in": "r²SCAN+rVV10", "starting_structure": "a calculated one from the Alexandria database"}, "ground_state": {"method": "r²SCAN+rVV10", "program": "dft", "energy_above_hull_meV_per_atom": 24, "magnetic_order": "none"}, "notes_on_the_results": {"notes": ["This run failed a check, so its figures are only in these notes, as calculated, and aren't given as values. In r²SCAN+rVV10 the least direct gap is only 0.34 eV, under our limit of 0.7 eV, below which a response of third order depends strongly on the gap, and may not be converged.", "The electrons' response keeps r²SCAN's own gap, which is about 0.4 eV on its k-mesh, though a mesh can miss the band edges. The cell is clamped, as above its acoustic resonances, so the part that a piezoelectric strain adds is left out.", "r in pm/V, with its electrons' and its ions' parts in brackets, and x, y and z along a, b and c: r₂₃ = +11.4 (+5.95, +5.44), r₅₁ = −7.85 (−2.97, −4.88), r₄₂ = +7.27 (+6.30, +0.97), r₁₃ = −5.85 (−2.83, −3.02), r₃₃ = +3.85 (+2.49, +1.36), and symmetry gives the rest.", "The largest coefficient for any polarisation of the light and direction of the field is 11.5 pm/V, for light polarised at θ = 69° from z and φ = 90° from x, and a field at θ = 25° from z and φ = 90° from x. The clamped permittivity along that field is 15.3.", "Of that coefficient, taken as positive, the electrons give +6.77 pm/V and the ions +4.73. The ions' largest parts come from the vibrations at 24 cm⁻¹ (+3.77 pm/V, with its kinetic energy 77% on Hg and 16% on Se) and 62 cm⁻¹ (+0.60 pm/V, with 41% on Zn, 31% on Se and 28% on Hg).", "The electrons' refractive index n at low frequency is 3.036 for light polarised along a, 3.048 along b and 2.962 along c. A field E changes the refractive index n by −n³rE/2.", "The product n³r reaches 323 pm/V, for light polarised along b and a field along c. There n is 3.048 and r is 11.4 pm/V, of which the electrons give +5.95 pm/V and the ions +5.44. The ions' largest parts come from the vibrations at 24 cm⁻¹ (+4.62 pm/V, with its kinetic energy 77% on Hg and 16% on Se) and 62 cm⁻¹ (+0.77 pm/V, with 41% on Zn, 31% on Se and 28% on Hg).", "The ratio of n³r to the clamped permittivity along the field reaches 21.1 pm/V, for about the same light and field as r.", "The remaining notes are on the crystal's structure and ground state.", "Another structure of this formula, one from Alexandria in space group I-42d, lies 7 meV per atom below the crystal.", "In r²SCAN+rVV10, a gap as narrow as this crystal's is often half the real one, or less."]}, "run_times": {"this_property": ["r²SCAN DFPT Raman tensors and χ⁽²⁾ with their ground state (8 atoms, 72 k-points, 768-point k-mesh for the density and further k-points of its own for the field's response): 24 min on 16 vCPUs (Intel Xeon).", "r²SCAN+rVV10 finite-difference Γ-point phonons with their ground state (8 atoms, 210 k-points): 90 s on 16 vCPUs (AMD EPYC).", "r²SCAN DFPT permittivity and Born charges with their ground state (8 atoms, 210 k-points, further k-points of its own for the field's response): 68 s on 16 vCPUs (AMD EPYC).", "Together these used 7.0 vCPU-hours."]}}